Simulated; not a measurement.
{"formula": "CaSb2S4", "space_group": "C2", "property": "electronic permittivity and Born charges", "method": {"name": "HSE06 perturbation theory, with the ions held, on the structure from r²SCAN+rVV10", "program": "dft", "known_error": "In our tests of HSE06 on 19 crystals without moments, the electronic permittivity was typically 2% from the measured one, and at worst 35% too low."}, "notes": ["The indices and the reflectance, at normal incidence, hold well below the gap and above the vibrations, and the polarisability is by Clausius and Mossotti's relation. A single permittivity is a mean over directions, and the single index and the reflectance follow from the mean electronic permittivity. The principal indices are listed lowest first, and the birefringence is their spread.", "Tensors have x along a and y in the plane of a and b, and a Born tensor is that of the atom at its site's listed position, with a row for each direction of the field. An element's sites are numbered in the structure's order.", "The structure's stability wasn't tested in HSE06.", "The values leave out spin–orbit coupling.", "The remaining notes are on the crystal's structure and ground state.", "The gap in r²SCAN+rVV10 is typically 20 to 30% too narrow, by our tests."], "values": {"electronic_permittivity": 6.9, "refractive_index": 2.63, "principal_refractive_indices": [2.345, 2.748, 2.765], "birefringence": 0.42, "reflectance_below_the_gap": 0.201, "electronic_polarisability_Å3_per_formula_unit": 28.0, "electronic_permittivity_tensor": [[7.59, 0, 0.05], [0, 5.5, 0], [0.05, 0, 7.61]], "born_charges_e": [{"site": "Ca1", "mean": 3.12, "tensor": [[3.16, 0, -0.05], [0, 2.99, 0], [-0.06, 0, 3.2]]}, {"site": "Ca2", "mean": 2.54, "tensor": [[2.24, 0, 0.43], [0, 3.19, 0], [-0.44, 0, 2.18]]}, {"site": "Sb1", "mean": 3.61, "tensor": [[4.98, -0.93, -1.32], [0.07, 2.06, -0.4], [-1.18, -0.61, 3.78]]}, {"site": "Sb2", "mean": 3.43, "tensor": [[3.47, 0.7, 1.39], [0.26, 1.73, -0.08], [1.36, -0.88, 5.09]]}, {"site": "S1", "mean": -2.53, "tensor": [[-2.92, 0.23, -0.2], [0.11, -1.65, -0.2], [-0.46, -0.45, -3.01]]}, {"site": "S2", "mean": -2.54, "tensor": [[-1.56, -0.25, -0.26], [-0.16, -2.28, 0.2], [0.24, 0.65, -3.79]]}, {"site": "S3", "mean": -2.56, "tensor": [[-3.01, 0.08, 0.4], [-0.15, -1.5, -0.26], [0.03, -0.03, -3.18]]}, {"site": "S4", "mean": -2.24, "tensor": [[-3.68, 0.6, -0.2], [0.05, -1.45, -0.05], [0.27, 0.15, -1.58]]}]}, "structure": {"cell": {"a": 12.26, "b": 9.383, "c": 8.591, "beta": 134.21}, "sites": [["Ca", "2a", 0, 0, 0], ["Ca", "2b", 0, 0.1527, 0.5], ["Sb", "4c", 0.0034, 0.4958, 0.7312], ["Sb", "4c", 0.2135, 0.8089, 0.6983], ["S", "4c", 0.0356, 0.8762, 0.7305], ["S", "4c", 0.0602, 0.2479, 0.8652], ["S", "4c", 0.1932, 0.4167, 0.6494], ["S", "4c", 0.193, 0.5497, 0.2411]], "relaxed_in": "r²SCAN+rVV10", "starting_structure": "a calculated one from the Alexandria database"}, "ground_state": {"method": "r²SCAN+rVV10", "program": "dft", "energy_above_hull_meV_per_atom": 69, "magnetic_order": "none"}, "notes_on_the_results": {"notes": ["The remaining notes are on the crystal's structure and ground state.", "The crystal's relaxation began in space group P1 with 14 atoms in the primitive cell, and ended within 0.03 Å of the higher symmetry of space group C2."]}, "run_times": {"this_property": ["HSE06 single point (14 atoms, 18 k-points): 36 s on 16 vCPUs (Intel Xeon).", "HSE06 DFPT permittivity and Born charges with their ground state (14 atoms, 18 k-points, further k-points of its own for the field's response): 2.6 min on 32 vCPUs (Intel Xeon).", "Together these used 93 vCPU-minutes."]}}